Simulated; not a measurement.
{"material": "amorphous SiO₂/largely crystalline HfO₂ with an oxide layer of 75% Nb and 25% Zr", "family": "dipole layers between amorphous silica and largely crystalline hafnia", "design": {"dopant": "Nb", "codopant": "Zr", "share": 25}, "added_cations_1e14_per_cm2": {"Nb": 5.44, "Zr": 1.81}, "method": "Learned potentials made this structure. NEP89 quenched the two films, and PET-MAD relaxed them, and then, with every mass set to 25 u, melted the middle of the stack at 5000 K, held it at 3200 K for 4.5 ps, cooled it to 1400 K in 9 ps and then to 100 K, and relaxed it. r²SCAN at 500 eV (PAW, Γ point, dipole correction) then relaxed it for up to 12 steps, towards 0.12 eV/Å. Atoms tagged 0 stayed where the potentials put them, and those tagged 2 moved as one body. The undoped stacks' and crystalline oxides' values were calculated beforehand in the DFT code, with the same PAW files. A threshold shift is the vacuum step of a blank, which is the same stack with a layer of HfO₂, less this stack's.", "check_against_measurements": "This method missed its check: for six elements, differences between mean shifts were 0.32 V off, where 0.25 was allowed and predicting no change gives 0.44. That supports a large change's direction, and not its size. The other quantities are unchecked. No measured shift was compared for Nb. No measured shift was compared for Zr.", "limits": "There is no silicon channel, gate metal or fixed charge, and the layer was put at the interface by hand. The potentials have no explicit long-range electrostatics. PET-MAD's energies favour large dipoles more than r²SCAN's do, so it probably exaggerates differences between layers. The slab's free faces can set its gap. The melt's height is fixed by an assumed volume for each oxide, which the added thickness mostly repeats.", "note": "This is one small glass. Its step scatters from glass to glass by 0.6 to 1.2 V, depending on the layer, so only the mean of many is a prediction. A state's shares are as the DFT code divides it among the atoms, and another division would give other shares.", "zero_of_the_shifts": "The blank only adds HfO₂ to HfO₂, which should shift nothing, yet its vacuum step lies 0.26 ± 0.05 V from that of the stack with no layer, for an unknown cause. So the zero of these shifts is unsure by about that much, and those from the blank were mostly more negative than the measured ones. This layer's mean shift is negative from the blank and positive from the stack with no layer, so the calculation doesn't show which way it moves a threshold.", "threshold_shift_of_all_cells_V": {"mean": -0.156, "standard_error": 0.06, "cells": 126, "mean_from_the_stack_with_no_layer": 0.112}, "r2SCAN": {"vacuum_step_hafnia_less_silica_eV": -2.292, "slab_gap_eV": 2.892, "highest_filled_state_shares": {"O": 0.95, "Si": 0.0, "Hf": 0.03, "Nb": 0.01, "Zr": 0.0}, "lowest_empty_state_shares": {"O": 0.31, "Si": 0.0, "Hf": 0.06, "Nb": 0.62, "Zr": 0.0}, "threshold_shift_V": 1.316, "largest_force_left_eV_per_angstrom": 0.042, "dopants": {"Nb": {"effective_coordination_number": 5.19, "oxygen_bond_angstrom": 1.962, "share_of_its_oxygens_on_Si": 0.06, "share_of_its_oxygens_on_Hf": 0.84}, "Zr": {"effective_coordination_number": 4.65, "oxygen_bond_angstrom": 2.042, "share_of_its_oxygens_on_Si": 0.3, "share_of_its_oxygens_on_Hf": 0.5}}, "Si_O_Si_bridges": 43, "oxygens_on_one_Si": 10, "O_O_bonds": 0}, "structure_from_the_learned_potentials": {"cell_angstrom": [10.5, 10.5, 30.0], "elements": "O O O O O O Si O Si Si Si O O O O O Si Si Si O O O O O O Si Si Si O O O Si O O O O Si O O O O Si O O O O Si Si O O Si Si O O Si O O O O O Si Si Si Si O O O Si O O O Si O O Hf O O Hf O Hf O O O Hf O Hf O O O O Hf O Hf Hf Hf Hf O O O O O O Hf O O O Hf O Hf O O O O Hf O O Hf Hf O O O Hf O O Hf O Hf O O O Hf Hf O O O Hf Hf O O O O Hf O O O O Nb O Zr Nb Zr O Nb O O O O O O Nb O O O O O O Nb O O Nb O", "tags": "101110011011010001010010011000100001011110010000100011110011111001010101211122122221221112212111211211222111121122221212211221122111221221112221111111111111111111111111111", "positions_angstrom": [[7.884, 2.565, 10.091], [5.072, 6.774, 6.628], [4.478, 6.948, 10.126], [7.376, 2.711, 12.78], [9.906, 10.091, 12.35], [7.881, 7.636, 6.291], [1.552, 8.604, 6.634], [5.795, 9.007, 10.621], [3.218, 5.905, 9.82], [4.148, 9.952, 6.466], [6.74, 10.19, 11.181], [1.134, 8.16, 12.072], [2.979, 3.093, 6.536], [3.602, 2.525, 12.301], [3.766, 5.393, 8.358], [9.77, 1.144, 8.723], [4.413, 2.364, 6.767], [1.696, 7.609, 13.467], [8.202, 1.289, 9.127], [3.274, 4.71, 10.894], [1.189, 4.68, 8.117], [5.832, 3.13, 6.459], [1.634, 0.889, 12.603], [2.469, 7.542, 7.498], [9.342, 5.638, 5.57], [0.025, 9.049, 11.27], [3.19, 0.977, 12.087], [9.357, 4.074, 6.017], [6.7, 7.83, 8.483], [0.802, 9.751, 7.497], [1.624, 6.364, 9.775], [0.252, 5.694, 8.978], [4.373, 0.968, 5.919], [9.897, 6.681, 7.978], [2.63, 5.498, 6.035], [7.171, 6.645, 10.669], [3.447, 0.871, 8.92], [6.014, 1.141, 11.205], [0.716, 9.86, 10.073], [5.665, 3.708, 11.045], [7.683, 7.57, 15.322], [7.42, 2.819, 6.739], [1.883, 1.278, 8.737], [2.543, 6.255, 13.265], [0.444, 3.66, 5.929], [4.423, 2.023, 8.355], [1.805, 4.212, 6.661], [0.62, 0.262, 8.736], [6.971, 9.758, 12.729], [3.784, 10.035, 8.059], [9.432, 7.019, 6.438], [6.34, 7.835, 6.905], [4.102, 0.013, 13.0], [9.651, 5.49, 10.178], [6.0, 7.546, 9.959], [4.999, 7.316, 13.445], [8.34, 2.939, 5.331], [7.462, 1.465, 7.672], [4.626, 4.713, 13.221], [3.475, 0.6, 10.522], [4.276, 3.908, 11.864], [8.776, 6.645, 10.999], [4.065, 6.074, 13.875], [3.541, 6.37, 7.083], [8.438, 3.956, 7.415], [7.868, 10.451, 10.004], [2.795, 9.296, 5.761], [6.769, 2.57, 11.282], [5.598, 9.187, 6.341], [9.772, 1.864, 13.666], [0.24, 7.899, 5.894], [0.219, 0.581, 13.368], [7.787, 3.107, 22.651], [2.88, 6.714, 19.216], [1.632, 6.456, 20.697], [6.946, 2.594, 15.692], [7.786, 10.108, 22.652], [3.948, 1.353, 23.148], [3.418, 0.057, 18.918], [1.283, 6.602, 24.243], [7.831, 1.355, 24.608], [10.315, 6.604, 22.849], [10.314, 3.104, 22.851], [7.818, 3.064, 20.449], [2.578, 4.853, 24.619], [1.283, 3.102, 24.244], [0.859, 10.103, 18.973], [1.366, 5.003, 17.244], [9.13, 1.627, 20.978], [7.83, 4.854, 24.606], [6.538, 3.101, 24.238], [6.317, 7.83, 20.586], [9.2, 4.853, 23.136], [2.499, 3.159, 20.603], [3.086, 6.038, 17.23], [7.3, 9.719, 20.504], [0.137, 1.352, 24.664], [3.8, 5.04, 21.003], [6.597, 1.198, 20.765], [5.391, 1.352, 24.669], [9.212, 5.746, 16.724], [1.008, 8.43, 20.651], [1.284, 10.101, 24.244], [0.136, 4.854, 24.665], [2.537, 6.606, 22.662], [8.857, 10.185, 19.194], [9.128, 6.531, 14.54], [8.778, 4.758, 21.048], [4.473, 9.406, 17.439], [10.313, 10.102, 22.853], [2.918, 8.099, 17.018], [3.629, 2.694, 18.987], [5.061, 10.102, 22.856], [6.537, 6.601, 24.237], [2.578, 1.356, 24.62], [5.39, 8.351, 24.669], [1.427, 9.105, 15.902], [9.201, 1.353, 23.136], [1.158, 4.527, 20.447], [2.536, 3.107, 22.661], [7.788, 6.606, 22.651], [8.077, 6.58, 20.487], [5.335, 7.533, 18.06], [2.578, 8.355, 24.618], [3.95, 8.352, 23.146], [8.862, 8.418, 21.045], [7.116, 6.915, 17.079], [5.39, 4.852, 24.669], [7.83, 8.354, 24.606], [1.341, 1.464, 20.638], [2.368, 9.952, 20.543], [10.311, 1.307, 19.339], [0.136, 8.351, 24.666], [5.062, 3.102, 22.856], [6.679, 5.061, 16.862], [6.538, 10.101, 24.238], [9.201, 8.352, 23.136], [3.688, 8.366, 21.005], [8.166, 7.602, 18.64], [6.43, 5.392, 20.018], [5.062, 6.601, 22.854], [3.948, 4.852, 23.148], [2.536, 10.108, 22.662], [9.221, 3.143, 18.837], [9.786, 3.146, 16.028], [8.54, 4.655, 14.328], [10.102, 8.516, 19.067], [3.603, 3.164, 16.329], [5.607, 3.443, 17.091], [8.31, 2.874, 14.424], [5.332, 9.22, 13.795], [8.981, 6.553, 12.598], [10.124, 4.258, 17.37], [4.945, 1.256, 17.433], [2.6, 8.641, 14.321], [5.868, 10.017, 19.046], [2.739, 0.137, 16.412], [1.13, 2.232, 17.949], [3.996, 5.916, 15.482], [2.892, 1.798, 17.325], [4.505, 5.11, 18.299], [0.49, 7.386, 14.608], [10.22, 6.63, 19.683], [0.064, 8.321, 17.3], [5.456, 9.378, 15.776], [9.4, 8.098, 10.609], [4.874, 6.466, 19.86], [6.331, 2.838, 18.949], [3.901, 1.318, 21.059], [5.118, 1.28, 19.484], [0.407, 10.376, 14.811]]}, "structure_after_r2SCAN": {"cell_angstrom": [10.5, 10.5, 30.0], "elements": "O O O O O O Si O Si Si Si O O O O O Si Si Si O O O O O O Si Si Si O O O Si O O O O Si O O O O Si O O O O Si Si O O Si Si O O Si O O O O O Si Si Si Si O O O Si O O O Si O O Hf O O Hf O Hf O O O Hf O Hf O O O O Hf O Hf Hf Hf Hf O O O O O O Hf O O O Hf O Hf O O O O Hf O O Hf Hf O O O Hf O O Hf O Hf O O O Hf Hf O O O Hf Hf O O O O Hf O O O O Nb O Zr Nb Zr O Nb O O O O O O Nb O O O O O O Nb O O Nb O", "tags": "101110011011010001010010011000100001011110010000100011110011111001010101211122122221221112212111211211222111121122221212211221122111221221112221111111111111111111111111111", "positions_angstrom": [[7.943, 2.573, 10.079], [5.072, 6.774, 6.628], [4.487, 6.964, 10.116], [7.438, 2.798, 12.719], [10.038, 9.947, 12.405], [7.881, 7.636, 6.291], [1.552, 8.604, 6.634], [5.804, 9.013, 10.643], [3.221, 5.924, 9.808], [4.148, 9.952, 6.466], [6.772, 10.204, 11.147], [1.298, 8.099, 11.962], [2.979, 3.093, 6.536], [3.645, 2.55, 12.249], [3.766, 5.393, 8.358], [9.77, 1.144, 8.723], [4.413, 2.364, 6.767], [1.902, 7.595, 13.354], [8.202, 1.289, 9.127], [3.297, 4.73, 10.879], [1.189, 4.68, 8.117], [5.832, 3.13, 6.459], [1.73, 0.858, 12.564], [2.469, 7.542, 7.498], [9.342, 5.638, 5.57], [0.13, 8.986, 11.238], [3.278, 0.992, 12.058], [9.357, 4.074, 6.017], [6.7, 7.83, 8.483], [0.802, 9.751, 7.497], [1.624, 6.363, 9.769], [0.252, 5.694, 8.978], [4.373, 0.968, 5.919], [9.897, 6.681, 7.978], [2.63, 5.498, 6.035], [7.203, 6.678, 10.673], [3.447, 0.871, 8.92], [6.067, 1.163, 11.191], [0.762, 9.878, 10.076], [5.697, 3.702, 10.922], [7.93, 7.581, 15.227], [7.42, 2.819, 6.739], [1.883, 1.278, 8.737], [2.747, 6.24, 13.201], [0.444, 3.66, 5.929], [4.423, 2.023, 8.355], [1.805, 4.212, 6.661], [0.62, 0.262, 8.736], [7.082, 9.783, 12.68], [3.784, 10.035, 8.059], [9.432, 7.019, 6.438], [6.34, 7.835, 6.905], [4.234, 0.088, 12.983], [9.648, 5.459, 10.165], [6.011, 7.555, 9.961], [5.199, 7.295, 13.287], [8.34, 2.939, 5.331], [7.462, 1.465, 7.672], [4.795, 4.679, 13.128], [3.531, 0.582, 10.506], [4.338, 3.911, 11.783], [8.812, 6.654, 10.958], [4.284, 6.061, 13.765], [3.541, 6.37, 7.083], [8.438, 3.956, 7.415], [7.882, 10.433, 9.968], [2.795, 9.296, 5.761], [6.811, 2.597, 11.241], [5.598, 9.187, 6.341], [9.872, 1.804, 13.539], [0.24, 7.899, 5.894], [0.34, 0.522, 13.334], [8.088, 3.115, 22.474], [3.15, 6.714, 19.086], [1.882, 6.471, 20.539], [7.19, 2.598, 15.611], [8.088, 10.116, 22.475], [4.25, 1.361, 22.971], [3.701, 0.079, 18.762], [1.584, 6.61, 24.066], [8.132, 1.363, 24.432], [10.616, 6.612, 22.673], [10.616, 3.112, 22.675], [8.118, 3.072, 20.269], [2.879, 4.861, 24.443], [1.585, 3.11, 24.067], [1.15, 10.119, 18.778], [1.644, 5.019, 17.062], [9.43, 1.635, 20.81], [8.132, 4.862, 24.43], [6.839, 3.109, 24.061], [6.595, 7.833, 20.429], [9.502, 4.861, 22.959], [2.809, 3.174, 20.419], [3.347, 6.057, 17.099], [7.59, 9.72, 20.321], [0.438, 1.36, 24.487], [4.134, 5.011, 20.838], [6.902, 1.185, 20.589], [5.692, 1.36, 24.492], [9.477, 5.742, 16.606], [1.282, 8.456, 20.481], [1.585, 10.109, 24.067], [0.438, 4.862, 24.489], [2.838, 6.614, 22.485], [9.151, 10.198, 19.027], [9.36, 6.534, 14.458], [9.076, 4.758, 20.88], [4.736, 9.416, 17.292], [10.614, 10.11, 22.676], [3.179, 8.111, 16.885], [3.923, 2.702, 18.801], [5.363, 10.11, 22.68], [6.839, 6.609, 24.06], [2.879, 1.364, 24.444], [5.692, 8.359, 24.492], [1.683, 9.103, 15.781], [9.502, 1.361, 22.959], [1.462, 4.535, 20.278], [2.837, 3.115, 22.484], [8.089, 6.614, 22.474], [8.381, 6.58, 20.317], [5.578, 7.526, 17.925], [2.88, 8.363, 24.441], [4.251, 8.36, 22.97], [9.154, 8.43, 20.877], [7.369, 6.92, 16.959], [5.692, 4.86, 24.492], [8.131, 8.362, 24.429], [1.638, 1.475, 20.465], [2.654, 9.971, 20.37], [10.606, 1.321, 19.171], [0.438, 8.359, 24.489], [5.363, 3.11, 22.68], [6.946, 5.073, 16.716], [6.839, 10.109, 24.061], [9.502, 8.36, 22.959], [3.98, 8.395, 20.83], [8.442, 7.645, 18.495], [6.749, 5.407, 19.798], [5.363, 6.609, 22.678], [4.25, 4.86, 22.971], [2.837, 10.116, 22.485], [9.487, 3.128, 18.669], [10.054, 3.161, 15.867], [8.798, 4.653, 14.212], [10.385, 8.543, 18.913], [3.865, 3.168, 16.162], [5.852, 3.478, 16.951], [8.487, 2.885, 14.296], [5.43, 9.21, 13.681], [9.078, 6.599, 12.546], [10.411, 4.249, 17.213], [5.21, 1.264, 17.27], [2.822, 8.656, 14.164], [6.16, 10.019, 18.865], [3.02, 0.127, 16.257], [1.414, 2.274, 17.799], [4.283, 5.929, 15.373], [3.163, 1.803, 17.147], [4.767, 5.112, 18.147], [0.721, 7.403, 14.512], [10.496, 6.637, 19.532], [0.333, 8.289, 17.16], [5.704, 9.354, 15.639], [9.492, 8.074, 10.545], [5.173, 6.476, 19.702], [6.594, 2.846, 18.808], [4.21, 1.342, 20.886], [5.418, 1.283, 19.31], [0.585, 10.405, 14.809]]}, "run_times": ["melt and quench of 2 cells with the learned potential PET-MAD, 64 runs (171 atoms): 4,089 to 6,558 s each on 4 vCPUs (AMD EPYC).", "r²SCAN relaxation, 128 runs (171 atoms): 105 to 1,025 s each on 16 vCPUs (AMD EPYC, Intel Xeon).", "HSE06 single point, 4 runs (171 atoms): 503 to 756 s each on 16 vCPUs (AMD EPYC)."]}